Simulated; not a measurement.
{"formula": "Pd5Zn2In", "space_group": "Pbam", "property": "electric field gradients and quadrupole couplings", "method": {"name": "r²SCAN", "program": "our DFT code", "known_error": "In our tests on 74 crystals, 83 quadrupole couplings of various elements lay typically 10% from the measured ones, and within 25% four times in five, though small ones can be far off."}, "notes": ["The gradients are for atoms at rest. Vzz is the tensor's principal value of largest size. A coupling is the size of eQVzz/h, for the isotope's tabulated quadrupole moment Q (Stone, IAEA, INDC(NDS)-0833, 2021). A site's number counts its element's sites in the structure's order.", "Spin–orbit coupling is left out, which can move the gradients at and beside In. In our tests it moved some heavy elements' by next to nothing, and Bi's in Bi₂Se₃ by over half."], "caution": "Some of these results are doubtful; see the notes after them.", "values": {"sites": {"Pd1": {"Vzz_1e21_V_per_m2": 5.66, "asymmetry": 0.85, "isotope": "105Pd", "quadrupole_coupling_size_MHz": 90.3, "highest_NQR_line_MHz": 24.5}, "Pd2": {"Vzz_1e21_V_per_m2": -4.64, "asymmetry": 0.3, "isotope": "105Pd", "quadrupole_coupling_size_MHz": 74.1, "highest_NQR_line_MHz": 21.8}, "Pd3": {"Vzz_1e21_V_per_m2": -4.62, "asymmetry": 0.74, "isotope": "105Pd", "quadrupole_coupling_size_MHz": 73.7, "highest_NQR_line_MHz": 20.4}, "Zn": {"Vzz_1e21_V_per_m2": 1.38, "asymmetry": 0.51, "isotope": "67Zn", "quadrupole_coupling_size_MHz": 4.07, "highest_NQR_line_MHz": 1.17}, "In": {"Vzz_1e21_V_per_m2": -8.03, "asymmetry": 0.61, "Vzz_axis": "at 41° to its shortest bond (to Pd)", "isotope": "115In", "quadrupole_coupling_size_MHz": 150, "highest_NQR_line_MHz": 24.2}}}, "structure": {"cell": {"a": 5.489, "b": 10.802, "c": 4.089}, "sites": [["Pd", "2a", 0, 0, 0], ["Pd", "4g", 0.0749, 0.2566, 0], ["Pd", "4h", 0.207, 0.6179, 0.5], ["Zn", "4h", 0.1799, 0.8611, 0.5], ["In", "2c", 0, 0.5, 0]], "relaxed_in": "r²SCAN", "starting_structure": "a calculated one from the Alexandria database"}, "ground_state": {"method": "r²SCAN", "program": "our DFT code", "energy_above_hull_meV_per_atom": 50, "magnetic_order": "none"}, "notes_on_the_results": {"notes": ["By Löwdin's projections, In's p orbital along the axis of Vzz holds 0.84 electrons, and the two across it 0.79 each on average. These counts move charge from anions to cations, so they compare only between sites with like neighbours, and to about 0.03 electron. In our tests an imbalance of under 0.2 electron followed the gradient poorly.", "The gradient at Pd1, Pd2 and Pd3 is what is left of large parts that cancel. In our repeats of gradients over 0.3 × 10²¹ V/m² that passed our other checks, our DFT code's and VASP's sizes differed by over a quarter at 3 of 36 sites of Pd and 12 of 55 of Pt.", "At Pd1, Pd2, Pd3 and Zn, a coarser mesh of k-points may change the gradient by up to a quarter, or by 0.04 × 10²¹ V/m² where it is small.", "Where the asymmetry is near 1, Vzz's sign and axis say little.", "The remaining notes are on the crystal's structure and ground state.", "The crystal lies 50 meV per atom above another structure of this formula, one built by analogy with a form of Pd₅Zn₂Tl, in space group I4/mmm."]}, "run_times": {"this_property": ["Our DFT code, r²SCAN single point with electric field gradients, 2 runs (16 atoms): 10 s (378 k-points) and 40 s (780 k-points) on 16 vCPUs.", "Our DFT code, r²SCAN single point (16 atoms, 378 k-points): 38 s on 16 vCPUs (Intel Xeon).", "Together these used 23 vCPU-minutes."]}}